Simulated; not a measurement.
{"material": "amorphous Zr₆₃Ta₂₀La₁₇ oxide", "family": "amorphous high-κ oxides", "design": {"base": "Zr", "second": "La", "second_percent": 17, "third": "Ta", "third_percent": 20, "fourth": null, "fourth_percent": 0, "nitrogen": 0}, "nominal_atomic_percent": {"La": 5.64, "O": 66.83, "Ta": 6.63, "Zr": 20.9}, "method": "One cell of this glass, which learned potentials quenched from the melt and DFT then relaxed. One cell's values scatter about the glass's. Springs kept the hot anions from pairing. So fast a quench leaves more disorder than a real glass has, and the composition may really crystallise or unmix. VASP then calculated the cells in r²SCAN+rVV10 at one k-point, without spin. A learned potential proposes how the ions follow a strain or a field, and directions in which it slides are pinned. That can leave one cell's modulus a fifth too high. The moduli are Voigt's averages, an upper bound. Neighbours are counted within 1.32 times the cation's usual distance to its three nearest anions, and their means are over the cations. The mean bond length averages each kind of bond's median. The formation energy is from the elements' crystals and molecules, with no correction. The electrons' responses are plain r²SCAN's. The spectrum is of independent electrons on a finer mesh, with the empty bands raised by HSE06's shift. Tauc's line is fitted where α is 30,000 to 200,000 per cm, and no gap is given where it ends well below the cells' lowest transitions. The index is at 633 nm, from ε∞ in a finite field, with that spectrum's dispersion.", "check_against_measurements": {"summary": "Against measurements on dense films and bulk glasses of oxides and oxynitrides, this method's mean error, and its root-mean-square error in a change, were: density 1% low and 5% (45 cases); Young's modulus 18% low and 21% (29 cases); index 1% high and 3% (34 cases); dielectric constant κ 3% low and 37% (76 cases); Tauc gap 13% low and 23% (31 cases, and 1 with no value). Over amorphous materials of all sorts, they were 1% high and 2% for 50 bond lengths, and 1% high and 13% for 53 coordination numbers. No formation energy or thermal conductivity was compared.", "properties": {"density": {"bar": "met", "least_change_taken_as_resolved": "12%"}, "Young's modulus": {"bar": "missed, with an error in a change of 21% (23% among films), against a bar of 11% and 64% for predicting no change", "least_change_taken_as_resolved": "26%"}, "refractive index": {"bar": "missed, with an error in a change of 4.1% among films, against a bar of 3.5% and 19% for predicting no change", "least_change_taken_as_resolved": "7%"}, "dielectric constant κ": {"bar": "missed, with an error in a change of 37% (45% among films), against a bar of 15% and 90% for predicting no change", "least_change_taken_as_resolved": "57%"}, "Tauc gap": {"bar": "missed, with an error in a change of 23%, against a bar of 9% and 39% for predicting no change", "least_change_taken_as_resolved": "26%"}, "mean bond length": {"bar": "missed, with an error in a change of 2.7% among films, against a bar of 2% and 22% for predicting no change", "least_change_taken_as_resolved": "4%"}, "mean coordination number": {"bar": "missed, with an error in a change of 13% (15% among films), against a bar of 10% and 69% for predicting no change", "least_change_taken_as_resolved": "17%"}}}, "known_limit": "In the comparison with measurements, five of nine films with much La or Zr had a calculated κ of 1.6 to 1.8 times the measured one, though two of LaLuO₃ had a third too little. So a rise in κ that comes from adding either may not be real.", "atoms_in_the_cell": {"La": 6, "O": 66, "Ta": 6, "Zr": 21}, "density_g_per_cm3": 6.337, "youngs_modulus_gpa": 140.25, "mean_coordination": 6.667, "mean_bond_length_angstrom": 2.196, "formation_energy_ev_per_atom": -3.604, "bulk_modulus_gpa": 129.094, "shear_modulus_gpa": 53.168, "failures": [], "structure_from_the_learned_potential": {"cubic_cell_side_angstrom": 10.885, "positions_angstrom": {"La": [[5.32, 0.748, 2.62], [2.061, 9.574, 8.385], [5.942, 10.726, 6.64], [9.451, 8.605, 3.692], [1.36, 3.128, 7.218], [2.829, 9.104, 1.335]], "O": [[2.509, 6.628, 1.089], [3.211, 7.135, 8.883], [6.124, 5.718, 6.354], [7.205, 1.729, 5.678], [3.824, 7.007, 6.043], [6.534, 0.5, 0.561], [0.955, 10.571, 10.732], [6.721, 3.079, 8.049], [1.189, 2.391, 0.93], [2.631, 4.754, 5.743], [8.289, 7.132, 8.371], [10.262, 9.087, 8.256], [5.968, 8.307, 7.896], [2.39, 10.663, 3.156], [7.667, 1.152, 3.013], [6.691, 8.492, 10.611], [10.036, 10.098, 1.903], [1.182, 10.514, 6.016], [9.936, 2.15, 6.189], [7.691, 6.49, 1.242], [8.34, 6.269, 3.777], [9.298, 10.701, 4.982], [0.234, 7.921, 1.852], [8.779, 4.226, 1.503], [0.246, 5.173, 0.855], [2.644, 7.557, 3.696], [7.607, 9.238, 2.245], [8.524, 4.454, 6.605], [2.822, 4.957, 3.135], [4.13, 0.337, 8.219], [3.838, 0.514, 0.697], [5.942, 4.408, 1.039], [4.923, 9.088, 2.529], [3.872, 9.75, 5.442], [1.232, 8.116, 10.278], [8.778, 0.991, 8.219], [4.935, 2.311, 10.078], [3.278, 4.504, 0.065], [10.239, 1.822, 3.269], [5.35, 5.536, 9.018], [5.647, 6.558, 2.947], [4.635, 3.529, 6.381], [3.914, 2.754, 2.352], [2.519, 4.76, 8.401], [9.199, 7.199, 5.948], [0.08, 4.499, 3.466], [5.705, 4.003, 3.982], [9.37, 7.715, 10.597], [0.551, 0.632, 8.306], [4.076, 9.414, 10.072], [6.554, 10.626, 8.976], [0.194, 6.87, 4.254], [2.067, 2.163, 5.094], [8.307, 3.679, 4.204], [10.81, 5.846, 9.287], [8.195, 4.334, 9.746], [0.216, 5.402, 6.472], [8.086, 9.583, 7.056], [4.37, 1.291, 4.719], [4.845, 7.108, 0.622], [9.677, 1.807, 0.429], [6.394, 8.577, 5.118], [10.574, 3.025, 9.029], [2.136, 2.117, 9.552], [1.238, 7.779, 7.018], [9.117, 10.2, 10.449]], "Ta": [[8.861, 1.634, 4.545], [6.455, 7.923, 1.563], [10.598, 9.034, 0.31], [2.578, 0.269, 4.892], [0.414, 1.5, 10.053], [5.035, 0.308, 9.904]], "Zr": [[7.242, 4.904, 2.728], [9.665, 5.238, 4.963], [4.13, 5.354, 7.232], [7.231, 7.384, 6.539], [9.279, 5.655, 10.848], [3.65, 3.367, 4.426], [10.504, 3.224, 1.914], [1.814, 6.629, 5.525], [8.783, 2.959, 8.038], [1.893, 5.974, 10.004], [6.168, 3.949, 9.846], [3.175, 2.496, 0.459], [8.073, 9.106, 9.073], [4.185, 5.397, 1.682], [5.038, 7.632, 9.519], [9.928, 10.792, 7.01], [6.643, 3.732, 5.865], [4.535, 8.102, 4.402], [8.457, 0.372, 1.241], [1.126, 6.14, 2.535], [10.296, 7.05, 7.715]]}}, "structure_relaxed_by_dft": {"cubic_cell_side_angstrom": 10.862, "positions_angstrom": {"La": [[5.283, 0.743, 2.617], [2.073, 9.547, 8.378], [5.903, 10.713, 6.596], [9.434, 8.601, 3.681], [1.37, 3.101, 7.233], [2.804, 9.086, 1.322]], "O": [[2.526, 6.606, 1.097], [3.224, 7.116, 8.85], [6.124, 5.719, 6.345], [7.205, 1.728, 5.707], [3.813, 6.994, 6.005], [6.499, 0.516, 0.54], [0.939, 10.533, 10.657], [6.697, 3.062, 8.037], [1.169, 2.32, 0.922], [2.627, 4.744, 5.744], [8.259, 7.146, 8.337], [10.24, 9.088, 8.278], [5.944, 8.311, 7.845], [2.403, 10.668, 3.121], [7.641, 1.151, 3.022], [6.686, 8.495, 10.577], [10.029, 10.085, 1.889], [1.14, 10.45, 5.957], [9.897, 2.098, 6.213], [7.698, 6.488, 1.274], [8.258, 6.275, 3.839], [9.285, 10.668, 4.942], [0.24, 7.896, 1.831], [8.771, 4.217, 1.521], [0.282, 5.127, 0.844], [2.616, 7.567, 3.674], [7.588, 9.25, 2.231], [8.531, 4.427, 6.61], [2.81, 4.966, 3.17], [4.08, 0.344, 8.189], [3.813, 0.516, 0.687], [5.944, 4.4, 1.05], [4.914, 9.083, 2.495], [3.851, 9.719, 5.43], [1.24, 8.076, 10.248], [8.846, 0.937, 8.308], [4.901, 2.3, 10.036], [3.286, 4.486, 0.065], [10.256, 1.838, 3.304], [5.356, 5.521, 8.991], [5.61, 6.564, 2.952], [4.631, 3.525, 6.378], [3.876, 2.777, 2.351], [2.526, 4.75, 8.394], [9.212, 7.216, 5.947], [0.069, 4.503, 3.463], [5.683, 3.999, 3.97], [9.347, 7.682, 10.559], [0.618, 0.662, 8.235], [4.076, 9.386, 10.052], [6.539, 10.637, 8.921], [0.18, 6.864, 4.244], [2.071, 2.142, 5.107], [8.295, 3.665, 4.211], [10.787, 5.815, 9.277], [8.171, 4.302, 9.74], [0.219, 5.402, 6.469], [8.083, 9.574, 7.001], [4.368, 1.273, 4.723], [4.866, 7.055, 0.602], [9.644, 1.801, 0.434], [6.378, 8.588, 5.072], [10.538, 3.037, 9.02], [2.109, 2.147, 9.527], [1.24, 7.763, 7.014], [9.08, 10.174, 10.45]], "Ta": [[8.845, 1.628, 4.535], [6.442, 7.917, 1.545], [10.567, 9.002, 0.289], [2.566, 0.247, 4.875], [0.378, 1.493, 10.017], [5.011, 0.304, 9.873]], "Zr": [[7.224, 4.893, 2.738], [9.641, 5.245, 4.965], [4.119, 5.354, 7.214], [7.23, 7.401, 6.493], [9.267, 5.621, 10.826], [3.64, 3.366, 4.431], [10.498, 3.21, 1.913], [1.798, 6.618, 5.515], [8.744, 2.91, 8.035], [1.893, 5.953, 9.992], [6.143, 3.928, 9.84], [3.146, 2.485, 0.444], [8.057, 9.137, 9.026], [4.178, 5.372, 1.7], [5.048, 7.6, 9.483], [9.946, 10.772, 6.975], [6.634, 3.736, 5.865], [4.526, 8.06, 4.363], [8.42, 0.36, 1.242], [1.129, 6.13, 2.536], [10.274, 7.04, 7.719]]}}, "run_times": ["melt and quench on the learned potential PET-MAD-S 1.6 (with VASP's single points, to correct its pressure), 6 runs (96 to 100 atoms): 5,018 to 6,897 s each on 4 vCPUs (AMD EPYC).", "r²SCAN+rVV10 relaxation in VASP, 6 runs (96 to 100 atoms): 284 to 1,498 s each on 16 vCPUs (AMD EPYC, Intel Xeon).", "r²SCAN response to a field in VASP, 4 runs (96 to 100 atoms): 1,587 to 4,042 s each on 16 vCPUs (AMD EPYC, Intel Xeon).", "r²SCAN+rVV10 force constants in VASP, 4 runs (96 to 100 atoms): 604 to 1,046 s each on 16 vCPUs (AMD EPYC, Intel Xeon).", "r²SCAN+rVV10 elastic constants in VASP, 6 runs (96 to 100 atoms): 817 to 1,420 s each on 16 vCPUs (AMD EPYC, Intel Xeon).", "HSE06 levels in VASP, 4 runs (96 to 100 atoms): 390 to 499 s each on 16 vCPUs (AMD EPYC).", "r²SCAN optical spectrum in VASP, 4 runs (96 to 100 atoms): 930 to 1,309 s each on 16 vCPUs (AMD EPYC)."]}